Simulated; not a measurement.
{"formula": "In3NpBr6", "space_group": "P2_1/c", "property": "Bader charges", "method": {"name": "r²SCAN+U (U = 1 eV on Np), with Bader's analysis of the density", "program": "our DFT code", "known_error": "In our tests on over 100 crystals, our DFT code's and VASP's mean charges of an element differed by 0.01 e in the median, and by about 0.3 e at most, in perchlorates, where our DFT code's match a calculation with all the electrons."}, "notes": ["A Bader charge is not an oxidation state: in a salt it's usually smaller, and in an alloy it also counts how the atoms share the space.", "Our own script averages the atoms' charges, and gives any maximum of the density on a bond between two like atoms of a non-metal or metalloid to those atoms.", "The values leave out spin–orbit coupling.", "The remaining notes are on the crystal's structure and ground state.", "The ground state's moments on neptunium are the spins alone, without the orbital moments that spin–orbit coupling brings. The real moments on neptunium, and their order, may be quite different, or they may vanish.", "With spin–orbit coupling a gap in r²SCAN+U is usually too narrow, so it needn't be nearer the real one than the gap without.", "r²SCAN+U can choose the wrong magnetic order, or give one to a crystal that really has none."], "caution": "The crystal's structure or ground state is in some doubt; see the notes after the results.", "structure": {"cell": {"a": 7.591, "b": 8.76, "c": 12.843, "beta": 120.01}, "sites": [["In", "2a", 0, 0, 0], ["In", "4e", 0.1929, 0.0859, 0.7293], ["Np", "2d", 0.5, 0, 0.5], ["Br", "4e", 0.1323, 0.1604, 0.4553], ["Br", "4e", 0.258, 0.7231, 0.4143], ["Br", "4e", 0.4132, 0.0686, 0.2573]], "relaxed_in": "r²SCAN+U (U = 1 eV on Np)", "starting_structure": "a calculated one from the Alexandria database"}, "values": {"mean_charges_e": {"In": 0.76, "Np": 1.98, "Br": -0.71}, "mean_basin_volumes_Å3": {"In": 32.8, "Np": 22.2, "Br": 40.8}}, "ground_state": {"method": "r²SCAN+U", "program": "our DFT code", "energy_above_hull_meV_per_atom": 37, "magnetic_order": "ferromagnetic", "kind_of_order_is_decided_in_this_method": false}, "notes_on_the_results": {"notes": ["The remaining notes are on the crystal's structure and ground state.", "The magnetic order is undecided, since the lowest states are too close to rank with confidence. The spins lie 7.6 Å or more apart and hardly couple, so they would be paramagnetic at all but the lowest temperatures.", "The gap depends on the order: in r²SCAN+U and on the same k-points, another state, with opposed spins and no net moment, has a gap that is 0.09 eV wider."]}, "run_times": {"this_property": ["Our DFT code, r²SCAN+U single point with Bader charges (20 atoms, 60 k-points, spin-polarised): 82 s on 16 vCPUs (Intel Xeon)."]}}